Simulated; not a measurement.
{"material": "ScGa on ZnO(10-10)", "family": "contacts to zinc oxide and gallium oxide", "design": {"semiconductor": "ZnO", "face": "(10-10)", "contact": "ScGa"}, "name": "ScGa on ZnO(10-10)", "semiconductor": "ZnO", "semiconductor_face": "(10-10)", "contact": "ScGa", "contact_structure": "relaxed from COD 2310243", "contact_space_group": "Cmcm", "spin": "none, so any magnetic order is left out", "terminating_element": null, "segregated_element": null, "method": "Periodic cells of alternating semiconductor and contact, each with two interfaces and its own orientation of the contact, which takes the strain. The learned potential PET-MAD chose each cell's endings and arrangement. Our DFT code then relaxed all but the semiconductor's middle in r²SCAN (PAW, 480 eV). A barrier joins r²SCAN's Fermi level to the bulk's HSE06 band edges through the electrostatic potential in that middle, with spin–orbit coupling in the valence edge. It and the interface energy are means of the cell's two interfaces. The interface energy is against the bulk semiconductor and the strained contact, whose strain energy is the learned potential's, at the chemical potentials given, which are in the middle of any range that is left free, and against the pure element for any added atoms. That with no reservoir has each cell at the potentials that favour it least, of those that the two crystals allow. A relaxation has settled once its forces are under 0.12 eV/Å and the next step promises under 0.03 eV, or once they are under 0.35 eV/Å and two steps have gained under 0.03 eV.", "check_against_measurements": {"summary": "This method failed its comparison with measurements on such contacts. Against published electron barriers of 28 contacts on ZnO and β-Ga₂O₃, it was 0.57 eV off (root mean square), and 0.28 eV too low on average. The difference between two contacts was 0.75 eV off, which is worse than the 0.25 eV of predicting none, as it makes barriers vary with the metal far more than measured ones do. Compounds and interface energies are unchecked. That comparison came before the search was made to favour stoichiometric faces, and a rerun of most of its cases was still worse than predicting none. The calculated gaps of ZnO and β-Ga₂O₃ are only 2.50 and 4.19 eV, against a measured 3.35 (as quoted in Allen's thesis, University of Canterbury, 2008) and 4.88 (as quoted by Mock et al., Physical Review B 96, 245205, 2017), so hole barriers are probably too low. So these values are this method's, and aren't known to be a real contact's.", "properties": {}}, "notes": ["every interface is clean and at 0 K; the search lets the outer 3 to 4 Å of each crystal mix, which for a reactive metal can take up most or all of the contact, as that may be only 11 Å thick", "the search is short and can miss the lowest arrangement, and the barriers have no image lowering or band bending", "the k-mesh is shifted to leave out the zone's centre, so states at a band's very edge aren't sampled; a negative barrier means that the Fermi level lies in the band, and its size is rough", "VASP supplied the band edges' small steps from the k-mesh to the true extrema, and the spin–orbit shift", "in choosing the cells, any more or less O than a stoichiometric face has was priced at whichever end of the semiconductor's range of chemical potentials favours it least"], "caution": "Some of these results are doubtful; see the notes after them.", "electron_barrier_eV": -0.45, "hole_barrier_eV": 2.95, "hse06_band_gap_eV": 2.5, "interface_energy_J_per_m2": -3.56, "interface_energy_with_no_reservoir_J_per_m2": -1.79, "values_are": "means over the cells", "cells_without_a_result": 0, "barrier_standard_error_eV": 0.27, "barrier_standard_error_is": "from the 0.27 eV by which such a contact's cells usually scatter", "chemical_potentials_against_the_elements_eV": {"Zn": -1.64, "O": -1.64, "Sc": -0.7, "Ga": -0.7}, "cells": [{"contact_face": "(001)", "contact_strains_percent": [6.7, 2.7], "area_angstrom2": 67.7, "formula": "Ga17O66Sc22Zn59", "electron_barrier_eV": -0.45, "hole_barrier_eV": 2.95, "interface_energy_J_per_m2": -3.56, "rough_electron_barriers_at_the_semiconductors_upper_and_lower_faces_from_the_field_in_its_middle_eV": [-0.51, -0.39], "k_mesh": [4, 4, 1], "largest_force_eV_per_angstrom": 0.083, "relaxation_settled": true, "thickest_mixed_layer_angstrom": 4.1, "contact_atoms": 39, "contact_atoms_over_3.6_angstrom_from_the_semiconductors": 8, "structure_from_the_learned_potential": {"lattice_angstrom": [[6.478, 5.226, 0.0], [-6.478, 5.226, 0.0], [4.521, 0.143, 33.66]], "species": ["Ga", "Ga", "Ga", "Sc", "Sc", "Sc", "Ga", "O", "O", "Sc", "Sc", "O", "O", "Zn", "Ga", "O", "Sc", "Sc", "O", "Zn", "O", "Zn", "O", "O", "Zn", "O", "Zn", "O", "Zn", "Zn", "O", "O", "O", "Zn", "O", "Zn", "O", "Zn", "Zn", "Zn", "O", "Zn", "O", "Zn", "O", "Zn", "O", "Zn", "O", "Zn", "O", "Zn", "O", "Zn", "O", "Zn", "O", "Zn", "O", "Zn", "O", "Zn", "O", "Zn", "O", "Zn", "O", "Zn", "O", "Zn", "O", "Zn", "O", "Zn", "O", "Zn", "O", "Zn", "O", "Zn", "O", "Zn", "O", "Zn", "O", "Zn", "O", "Zn", "O", "Zn", "O", "Zn", "O", "Zn", "O", "Zn", "O", "Zn", "O", "Zn", "O", "Zn", "O", "Zn", "Zn", "Zn", "Zn", "O", "O", "O", "O", "Zn", "O", "O", "Zn", "O", "Zn", "Zn", "O", "Zn", "O", "Zn", "O", "O", "Zn", "Zn", "O", "O", "O", "O", "O", "Sc", "Sc", "Zn", "Sc", "Sc", "O", "O", "Zn", "Zn", "Sc", "Ga", "Ga", "Sc", "Ga", "Zn", "Ga", "Ga", "Ga", "Sc", "Sc", "Sc", "Sc", "Sc", "Sc", "Ga", "Ga", "Ga", "Ga", "Ga", "Ga", "Sc", "Sc", "Sc"], "cartesian_positions_angstrom": [[0.201, 4.142, -12.818], [-4.262, 4.981, -12.886], [4.542, 4.95, -12.72], [-2.511, 2.445, -12.435], [0.235, 7.902, -12.084], [2.986, 2.462, -12.106], [0.248, 1.403, -12.528], [-1.613, 6.98, -11.599], [2.105, 7.161, -11.391], [-1.699, 5.198, -10.693], [1.906, 5.254, -10.663], [-1.82, 3.048, -10.455], [2.182, 3.164, -10.286], [4.936, 5.128, -10.288], [-5.119, 4.968, -10.455], [0.089, 5.043, -9.668], [0.173, 2.782, -9.705], [2.947, 7.974, -9.436], [-3.392, 5.121, -9.497], [-2.619, 8.328, -9.201], [3.162, 5.937, -9.214], [-0.146, 8.357, -9.261], [0.102, 0.742, -9.313], [0.01, 3.138, -7.647], [0.008, 5.155, -7.576], [-3.268, 3.155, -7.473], [-3.261, 5.189, -7.483], [3.237, 3.259, -7.368], [3.224, 5.248, -7.342], [0.01, 0.073, -7.387], [0.017, 8.534, -7.315], [-1.6, 5.804, -6.648], [1.534, 5.82, -6.556], [-1.59, 2.621, -6.551], [-4.812, 5.861, -6.538], [1.601, 2.609, -6.54], [4.859, 5.88, -6.508], [-1.61, 7.791, -6.484], [1.602, 7.793, -6.458], [1.611, 5.215, -4.634], [1.608, 3.242, -4.697], [-1.617, 5.239, -4.673], [-1.614, 3.26, -4.715], [4.861, 5.218, -4.626], [-1.621, 8.465, -4.66], [-4.856, 5.234, -4.638], [1.628, 8.482, -4.652], [0.0, 2.62, -3.74], [0.0, 0.64, -3.74], [-3.239, 2.62, -3.74], [3.239, 5.866, -3.74], [3.239, 2.62, -3.74], [-3.239, 5.866, -3.74], [0.0, 7.846, -3.74], [0.0, 5.866, -3.74], [3.239, 5.233, -1.87], [3.239, 3.253, -1.87], [0.0, 5.233, -1.87], [0.0, 3.253, -1.87], [0.0, 0.008, -1.87], [0.0, 8.479, -1.87], [-3.239, 5.233, -1.87], [-3.239, 3.253, -1.87], [1.619, 2.62, -0.935], [-4.858, 5.866, -0.935], [-1.619, 2.62, -0.935], [4.858, 5.866, -0.935], [-1.619, 7.846, -0.935], [-1.619, 5.866, -0.935], [1.619, 7.846, -0.935], [1.619, 5.866, -0.935], [4.858, 5.233, 0.935], [-1.619, 8.479, 0.935], [1.619, 5.233, 0.935], [1.619, 3.253, 0.935], [-4.858, 5.233, 0.935], [1.619, 8.479, 0.935], [-1.619, 5.233, 0.935], [-1.619, 3.253, 0.935], [3.239, 2.62, 1.87], [-3.239, 5.866, 1.87], [0.0, 2.62, 1.87], [0.0, 0.64, 1.87], [0.0, 7.846, 1.87], [0.0, 5.866, 1.87], [-3.239, 2.62, 1.87], [3.239, 5.866, 1.87], [0.0, 0.008, 3.74], [0.0, 8.479, 3.74], [3.239, 5.233, 3.74], [3.239, 3.253, 3.74], [-3.239, 5.233, 3.74], [-3.239, 3.253, 3.74], [0.0, 5.233, 3.74], [0.0, 3.253, 3.74], [-1.605, 7.83, 4.632], [-1.609, 5.856, 4.696], [1.609, 2.604, 4.617], [-4.862, 5.853, 4.696], [1.623, 7.85, 4.667], [1.612, 5.869, 4.685], [-1.624, 2.621, 4.644], [4.856, 5.868, 4.661], [4.859, 5.202, 6.469], [-4.898, 5.15, 6.522], [-1.53, 5.175, 6.524], [1.54, 5.253, 6.513], [1.577, 3.257, 6.531], [-1.604, 3.207, 6.551], [-1.563, 8.444, 6.57], [1.636, 8.403, 6.604], [-3.248, 7.708, 7.18], [-3.219, 5.773, 7.33], [3.225, 5.867, 7.402], [-0.007, 2.523, 7.412], [-0.038, 0.503, 7.49], [0.033, 7.862, 7.55], [-3.197, 2.642, 7.55], [0.001, 5.861, 7.612], [3.119, 4.819, 8.941], [3.203, 2.78, 9.165], [-3.133, 5.478, 9.221], [-3.106, 3.435, 9.373], [-0.157, 2.539, 9.392], [-0.278, 0.437, 9.445], [0.093, 5.777, 9.576], [0.22, 8.029, 9.725], [1.598, 4.785, 10.225], [-4.896, 5.6, 10.199], [4.577, 4.968, 10.322], [-1.652, 6.011, 10.434], [1.547, 2.544, 10.448], [-1.735, 8.087, 10.496], [-1.526, 3.121, 10.659], [1.88, 8.743, 10.695], [2.901, 5.272, 11.724], [2.815, 7.24, 11.773], [3.144, 3.078, 11.81], [-1.862, 5.147, 12.286], [0.114, 1.208, 12.954], [-2.386, 2.623, 13.296], [0.333, 4.742, 13.458], [-4.16, 5.004, 13.472], [2.517, 2.632, 13.655], [4.614, 5.171, 14.054], [0.16, 7.192, 14.552], [2.289, 8.333, 15.335], [0.111, 2.998, 15.268], [-1.909, 8.261, 15.505], [2.308, 5.384, 15.476], [-6.114, 5.309, 15.56], [-1.942, 5.344, 15.368], [2.188, 2.452, 17.175], [0.307, 7.686, 17.49], [-1.972, 2.473, 17.124], [-4.104, 4.716, 17.268], [0.254, 4.767, 17.233], [4.629, 4.888, 17.279], [2.555, 8.347, 19.196], [0.073, 3.075, 19.136], [-2.188, 8.106, 18.88], [2.524, 5.304, 19.148], [-6.172, 5.356, 19.199], [-1.944, 5.24, 18.841]]}, "structure_relaxed_in_r2scan": {"lattice_angstrom": [[6.478, 5.226, 0.0], [-6.478, 5.226, 0.0], [4.519, 0.103, 33.634]], "species": ["Ga", "Ga", "Ga", "Sc", "Sc", "Sc", "Ga", "O", "O", "Sc", "Sc", "O", "O", "Zn", "Ga", "O", "Sc", "Sc", "O", "Zn", "O", "Zn", "O", "O", "Zn", "O", "Zn", "O", "Zn", "Zn", "O", "O", "O", "Zn", "O", "Zn", "O", "Zn", "Zn", "Zn", "O", "Zn", "O", "Zn", "O", "Zn", "O", "Zn", "O", "Zn", "O", "Zn", "O", "Zn", "O", "Zn", "O", "Zn", "O", "Zn", "O", "Zn", "O", "Zn", "O", "Zn", "O", "Zn", "O", "Zn", "O", "Zn", "O", "Zn", "O", "Zn", "O", "Zn", "O", "Zn", "O", "Zn", "O", "Zn", "O", "Zn", "O", "Zn", "O", "Zn", "O", "Zn", "O", "Zn", "O", "Zn", "O", "Zn", "O", "Zn", "O", "Zn", "O", "Zn", "Zn", "Zn", "Zn", "O", "O", "O", "O", "Zn", "O", "O", "Zn", "O", "Zn", "Zn", "O", "Zn", "O", "Zn", "O", "O", "Zn", "Zn", "O", "O", "O", "O", "O", "Sc", "Sc", "Zn", "Sc", "Sc", "O", "O", "Zn", "Zn", "Sc", "Ga", "Ga", "Sc", "Ga", "Zn", "Ga", "Ga", "Ga", "Sc", "Sc", "Sc", "Sc", "Sc", "Sc", "Ga", "Ga", "Ga", "Ga", "Ga", "Ga", "Sc", "Sc", "Sc"], "cartesian_positions_angstrom": [[0.221, 4.214, -12.806], [-4.284, 4.989, -12.87], [4.528, 4.983, -12.723], [-2.544, 2.457, -12.392], [0.239, 7.842, -12.142], [2.99, 2.453, -12.123], [0.22, 1.413, -12.5], [-1.618, 6.959, -11.655], [2.121, 7.179, -11.354], [-1.689, 5.211, -10.687], [1.932, 5.248, -10.665], [-1.823, 3.07, -10.442], [2.186, 3.163, -10.298], [4.934, 5.163, -10.284], [-5.14, 5.003, -10.451], [0.104, 5.036, -9.67], [0.17, 2.781, -9.716], [2.929, 7.989, -9.444], [-3.413, 5.109, -9.491], [-2.612, 8.287, -9.217], [3.201, 5.952, -9.216], [-0.149, 8.309, -9.272], [0.081, 0.759, -9.276], [0.005, 3.144, -7.648], [0.01, 5.163, -7.6], [-3.268, 3.161, -7.469], [-3.259, 5.194, -7.494], [3.234, 3.274, -7.368], [3.233, 5.25, -7.359], [0.014, 0.076, -7.379], [0.026, 8.556, -7.314], [-1.597, 5.804, -6.649], [1.538, 5.824, -6.563], [-1.59, 2.628, -6.557], [-4.804, 5.871, -6.529], [1.596, 2.618, -6.548], [4.86, 5.888, -6.499], [-1.606, 7.8, -6.506], [1.603, 7.798, -6.464], [1.61, 5.217, -4.651], [1.608, 3.244, -4.689], [-1.616, 5.242, -4.689], [-1.613, 3.263, -4.706], [4.86, 5.213, -4.635], [-1.62, 8.461, -4.662], [-4.854, 5.233, -4.647], [1.627, 8.482, -4.646], [0.0, 2.62, -3.74], [0.0, 0.64, -3.74], [-3.239, 2.62, -3.74], [3.239, 5.866, -3.74], [3.239, 2.62, -3.74], [-3.239, 5.866, -3.74], [0.0, 7.846, -3.74], [0.0, 5.866, -3.74], [3.239, 5.233, -1.87], [3.239, 3.253, -1.87], [0.0, 5.233, -1.87], [0.0, 3.253, -1.87], [0.0, 0.008, -1.87], [0.0, 8.479, -1.87], [-3.239, 5.233, -1.87], [-3.239, 3.253, -1.87], [1.619, 2.62, -0.935], [-4.858, 5.866, -0.935], [-1.619, 2.62, -0.935], [4.858, 5.866, -0.935], [-1.619, 7.846, -0.935], [-1.619, 5.866, -0.935], [1.619, 7.846, -0.935], [1.619, 5.866, -0.935], [4.858, 5.233, 0.935], [-1.619, 8.479, 0.935], [1.619, 5.233, 0.935], [1.619, 3.253, 0.935], [-4.858, 5.233, 0.935], [1.619, 8.479, 0.935], [-1.619, 5.233, 0.935], [-1.619, 3.253, 0.935], [3.239, 2.62, 1.87], [-3.239, 5.866, 1.87], [0.0, 2.62, 1.87], [0.0, 0.64, 1.87], [0.0, 7.846, 1.87], [0.0, 5.866, 1.87], [-3.239, 2.62, 1.87], [3.239, 5.866, 1.87], [0.0, 0.008, 3.74], [0.0, 8.479, 3.74], [3.239, 5.233, 3.74], [3.239, 3.253, 3.74], [-3.239, 5.233, 3.74], [-3.239, 3.253, 3.74], [0.0, 5.233, 3.74], [0.0, 3.253, 3.74], [-1.603, 7.832, 4.65], [-1.608, 5.856, 4.691], [1.608, 2.606, 4.636], [-4.864, 5.852, 4.693], [1.622, 7.849, 4.681], [1.612, 5.868, 4.68], [-1.624, 2.621, 4.654], [4.856, 5.868, 4.656], [4.857, 5.202, 6.476], [-4.901, 5.144, 6.53], [-1.527, 5.177, 6.532], [1.534, 5.257, 6.524], [1.572, 3.258, 6.537], [-1.604, 3.206, 6.549], [-1.56, 8.446, 6.575], [1.63, 8.399, 6.609], [-3.246, 7.705, 7.194], [-3.219, 5.768, 7.33], [3.223, 5.867, 7.41], [-0.013, 2.528, 7.435], [-0.039, 0.505, 7.492], [0.034, 7.871, 7.59], [-3.196, 2.64, 7.563], [-0.006, 5.865, 7.619], [3.114, 4.819, 8.956], [3.211, 2.782, 9.16], [-3.123, 5.454, 9.22], [-3.114, 3.428, 9.371], [-0.164, 2.525, 9.41], [-0.28, 0.442, 9.457], [0.101, 5.82, 9.602], [0.227, 8.02, 9.736], [1.588, 4.791, 10.214], [-4.889, 5.611, 10.187], [4.58, 4.96, 10.312], [-1.664, 6.031, 10.424], [1.567, 2.52, 10.443], [-1.747, 8.089, 10.521], [-1.502, 3.137, 10.679], [1.91, 8.745, 10.727], [2.886, 5.272, 11.733], [2.8, 7.238, 11.798], [3.118, 3.062, 11.808], [-1.87, 5.118, 12.274], [0.144, 1.152, 12.918], [-2.365, 2.599, 13.291], [0.344, 4.87, 13.484], [-4.15, 4.986, 13.475], [2.511, 2.629, 13.657], [4.611, 5.157, 14.002], [0.174, 7.242, 14.586], [2.33, 8.356, 15.356], [0.093, 3.033, 15.234], [-1.912, 8.3, 15.498], [2.341, 5.391, 15.476], [-6.137, 5.318, 15.545], [-1.928, 5.338, 15.348], [2.205, 2.466, 17.149], [0.305, 7.704, 17.466], [-1.957, 2.472, 17.137], [-4.105, 4.753, 17.255], [0.259, 4.733, 17.216], [4.628, 4.851, 17.319], [2.558, 8.367, 19.171], [0.085, 3.076, 19.13], [-2.208, 8.095, 18.904], [2.514, 5.338, 19.172], [-6.158, 5.365, 19.176], [-1.937, 5.266, 18.817]]}}], "notes_on_the_results": {"notes": ["in cell 1 one or more of the contact's atoms have at least four O neighbours, as in their oxide, which the mixed layer's thickness can miss; the barrier is that of this reacted interface", "in cell 1 the two interfaces together hold much more O than the semiconductor's formula gives, as the search could add and remove atoms; a real contact with less O to draw on could have another barrier", "at electron barriers under 0.37 eV the Fermi level is inside r²SCAN's own conduction band, whose electrons may hold the barrier up", "in its cell the two crystals have mixed, so the interface isn't abrupt: the barrier there is that of the mixed layer found, and not of the contact's own crystal and face, and the interface energy includes the heat of that reaction, as far as this thin cell and short search let it go", "the search could add or remove atoms at the chemical potentials given, as if from a reservoir, and the interface energy includes what that gained; had the two crystals been their only source, with pure elements left over, the same cells would give −1.79 J/m², or less if those elements reacted in turn"]}, "run_times": ["structure search with the learned potential PET-MAD (164 atoms): 505 s on 16 vCPUs (Intel Xeon).", "r²SCAN relaxation in our DFT code (164 atoms): 130 s on 16 vCPUs (AMD EPYC).", "r²SCAN single point in our DFT code (164 atoms): 692 s on 16 vCPUs (AMD EPYC)."]}